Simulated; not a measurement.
{"formula": "Fe2ZrO5", "space_group": "Cmcm", "property": "effective masses", "method": {"name": "r²SCAN+U without spin–orbit coupling or phonons, as the bare bands' conductivity masses, averaged over each edge's carriers at 300 K", "program": "The DFT code and BoltzTraP2 26.3.1"}, "notes": ["A carrier's mass is the harmonic mean over directions.", "The distance to the next band is the least at one k-point, among the states within 0.1 eV of the edge.", "The masses are averaged over magnetic domains.", "The moments are held in their order, which a real crystal may have lost at 300 K. Another order, even of nearly the same energy, can halve or double a heavy mass.", "Values are capped at 50 mₑ. A heavier mass is only rough, and the interpolation's noise can make it far too light.", "These masses can depend strongly on the U, and with the same U two codes differed by a quarter in one of our tests. Real carriers in such a crystal may hop as small polarons, which are left out.", "The remaining notes are on the crystal's structure and ground state.", "In our tests on oxides, the gap in r²SCAN with a U missed measured ones by 0.5 eV on average, and was about as often too wide as too narrow.", "r²SCAN+U can choose the wrong magnetic order, or give one to a crystal that really has none."], "caution": "Some of these results are doubtful; see the notes after them.", "structure": {"cell": {"a": 3.797, "b": 10.041, "c": 10.428}, "sites": [["Fe", "8f", 0, 0.1363, 0.0547], ["Zr", "4c", 0, 0.8099, 0.25], ["O", "4c", 0, 0.2308, 0.25], ["O", "8f", 0, 0.045, 0.6159], ["O", "8f", 0, 0.3076, 0.5697]], "relaxed_in": "r²SCAN+U (U = 2.5 eV on Fe)", "starting_structure": "a calculated one from the Open Quantum Materials Database"}, "values": {"electron_mass_mₑ": "over 50", "electron_masses_by_direction_mₑ": {"along b": "over 50", "along a": "over 50", "along c": "over 50"}, "electron_density_of_states_mass_mₑ": 35, "effective_density_of_conduction_states_at_300_K_per_cm3": 5.2e+21, "distance_to_the_next_conduction_band_of_its_spin_eV": 0.0, "hole_mass_mₑ": 5.8, "hole_masses_by_direction_mₑ": {"along b": 3.4, "along a": 7.0, "along c": 13}, "hole_density_of_states_mass_mₑ": 6.5, "effective_density_of_valence_states_at_300_K_per_cm3": 4.2e+20, "distance_to_the_next_valence_band_of_its_spin_eV": 0.0}, "ground_state": {"method": "r²SCAN+U", "program": "dft", "energy_above_hull_meV_per_atom": 72, "magnetic_order": "antiferromagnetic"}, "notes_on_the_results": {"notes": ["Electrons: 55 mₑ along b, 83 along a and 140 along c, with a harmonic mean of 81. Their density-of-states mass, with all bands and valleys, is 35.2 mₑ. At the edge's own wavevector, the next band of its spin lies 0.01 eV higher. Among the states within 0.1 eV of the edge, that vertical distance falls to zero.", "The magnetic cell is twice as large as the crystal's primitive cell. That folds the bands, so the next band can be the same one, brought from another wavevector.", "The remaining notes are on the crystal's structure and ground state.", "In its magnetic order, a distortion strains the crystal by up to 0.2%, which is averaged out in the structure that is given."], "on_the_method": {"known_error": "We have no test on magnets or on bands as narrow as its electrons' and holes', whose masses depend strongly on the functional and the U, and whose real carriers often hop as small polarons."}}, "run_times": {"this_property": ["r²SCAN+U single point with band energies, 8 runs (32 atoms, 108 k-points, spin-polarised): from 28 s (bands at 2 k-points) to 2.4 min (bands at 290 k-points) on 16 vCPUs (AMD EPYC), summing to 11 min.", "BoltzTraP2, band interpolation and Boltzmann transport (32 atoms, 32 bands, 334 irreducible k-points): 7 s on 4 vCPUs (AMD EPYC).", "Together these used 2.9 vCPU-hours."]}}